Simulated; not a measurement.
{"formula": "Y2MgS4", "space_group": "Fd-3m", "property": "Seebeck coefficient against doping and temperature", "of": {"carriers": "holes"}, "method": {"name": "Boltzmann equation at a constant relaxation time, on r²SCAN's bands with spin–orbit coupling", "program": "The DFT code and BoltzTraP2 26.3.1", "known_error": "In our only tests with gaps over 1 eV in r²SCAN, on three oxides and TiCoSb, whose gaps reach 2.2 eV, it fell short of all 14 measured coefficients, typically by a third."}, "notes": ["BoltzTraP2 interpolated the bands from 38 k-points that symmetry leaves distinct, and misses further points near the edges by about 1 meV.", "Each mass is that of one parabolic band with as many holes and the same conductivity or Seebeck coefficient.", "While one sign of carrier conducts, the coefficient depends on how the relaxation time changes with energy, and not on its length. The second set of values has scattering in proportion to the density of states, which in doped crystals missed measurements by more, nearly always falling short, and sometimes had the wrong sign.", "Doping only moves the Fermi level in the static crystal's bands, which is crude at 10²¹ per cm³. Phonon drag and polarons are left out, and whether the crystal can be so doped or so heated isn't calculated.", "The remaining notes are on the crystal's structure and ground state.", "The gap in r²SCAN is typically 20 to 30% too narrow, by our tests."], "caution": "Some of these results are doubtful; see the notes after them.", "structure": {"origin_choice": 2, "cell": {"a": 11.141}, "sites": [["Y", "16c", 0, 0, 0], ["Mg", "8b", 0.375, 0.375, 0.375], ["S", "32e", 0.2456, 0.2456, 0.2456]], "relaxed_in": "r²SCAN", "starting_structure": "a calculated one from the Materials Project"}, "values": {"net_doping_per_cm3": [1e+18, 1e+19, 1e+20, 1e+21], "seebeck_coefficient_microvolt_per_K": {"300 K": [592, 396, 212, 86], "600 K": [710, 512, 318, 148], "900 K": [767, 569, 372, 185]}, "seebeck_coefficient_with_scattering_by_density_of_states_microvolt_per_K": {"300 K": [519, 322, 142, 35], "600 K": [626, 428, 236, 82], "900 K": [690, 492, 297, 122]}, "conductivity_over_relaxation_time_1e18_per_ohm_m_s": {"300 K": [0.02, 0.2, 1.9, 17], "600 K": [0.017, 0.17, 1.7, 16], "900 K": [0.015, 0.15, 1.5, 14]}, "fermi_level_below_the_valence_band_top_eV": {"300 K": [-0.11, -0.05, 0.02, 0.14], "600 K": [-0.29, -0.17, -0.04, 0.11], "900 K": [-0.49, -0.31, -0.13, 0.07]}, "conductivity_mass_in_electron_masses": {"300 K": [1.4, 1.4, 1.5, 1.7], "600 K": [1.6, 1.6, 1.7, 1.8], "900 K": [1.9, 1.9, 1.9, 2.0]}, "seebeck_mass_in_electron_masses": {"300 K": [2.2, 2.2, 2.3, 3.0], "600 K": [2.7, 2.7, 2.7, 3.0], "900 K": [2.8, 2.8, 2.8, 2.8]}, "highest_power_factor_over_relaxation_time_1e10_W_per_m_K2_s": {"300 K": 13, "600 K": 34, "900 K": 48}, "doping_at_that_power_factor_per_cm3": {"300 K": 9e+20, "600 K": 1e+21, "900 K": 1e+21}, "seebeck_coefficient_at_that_power_factor_microvolt_per_K": {"300 K": 93, "600 K": 148, "900 K": 185}, "with_a_coefficient_of_at_least_100_microvolt_per_K": {"highest_power_factor_over_relaxation_time_1e10_W_per_m_K2_s": {"300 K": 13}, "doping_at_that_power_factor_per_cm3": {"300 K": 7e+20}, "seebeck_coefficient_at_that_power_factor_microvolt_per_K": {"300 K": 101}}, "gap_of_these_bands_eV": 2.24}, "ground_state": {"method": "r²SCAN", "program": "dft", "energy_above_hull_meV_per_atom": 11, "magnetic_order": "none"}, "notes_on_the_results": {"notes": ["The bands have a gap of 2.24 eV, against a gap of 2.27 eV without spin–orbit coupling.", "Within 0.3 eV of their top, the valence bands have maxima at Γ (one valley, shared by 2 bands) and at Γ (one valley, 0.09 eV lower).", "The highest power factor is sought among the dopings of 10¹⁷ to 10²¹ per cm³ that give the coefficient the carriers' own sign, and leave the Fermi level within 0.5 eV of the gap. At 600 and 900 K it is still rising at one of those limits. At 300 K its coefficient is under 100 μV/K in size, so the carriers' own conduction of heat would leave a poor thermoelectric."]}, "run_times": {"this_property": ["r²SCAN+SOC single point with band energies, 3 runs (14 atoms, 3×3×3 k-mesh): from 7 s (bands at 10 k-points) to 17 s (bands at 42 k-points) on 16 vCPUs (AMD EPYC), summing to 32 s.", "BoltzTraP2, band interpolation and Boltzmann transport (14 atoms, 11 bands, 38 irreducible k-points): 4 s on 4 vCPUs (Intel Xeon).", "BoltzTraP2, band interpolation and search for valleys (14 atoms, 11 bands, 38 irreducible k-points): 2 s on 4 vCPUs (Intel Xeon).", "Together these used 8.9 vCPU-minutes."]}}